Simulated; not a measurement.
{"formula": "CaBi2S2F4", "space_group": "I4/mmm", "property": "orbital make-up of the electronic states", "method": {"name": "r²SCAN, with Löwdin's projections of the states", "program": "our DFT code", "known_error": "In our tests on 61 crystals, our DFT code and VASP agreed within 0.05 eV on a centre and 1 point on a share nine times in ten, but another choice of orbitals often changes a share by 10 to 60% of itself, and typically moves a centre by 0.1 eV, or by 0.3 for an early metal's d and 0.7 for a metal's p."}, "notes": ["Our DFT code projects the states on free atoms' orbitals, made orthogonal by Löwdin's method, and our own script averages over energy, so counts and shares are approximate.", "A shell's centre is the mean energy of the middle 80% of its filled states, over all its element's atoms, and its marks are the means around their 10% and 90% points. Its count includes its share of the bonds, so a formally empty shell has one too.", "What a shell has below the lowest energy that is counted, as in the 2s bands of N, O and F, is left out, so its count can be short.", "Energies are from the valence-band top, and states are counted down to −12 eV, or −17 for Bi 6s. A shell may have gaps between its marks, so its centre is a mean and needn't be a level. Weight in a distant band can pull a mark far out, and the centre too.", "The shares of the highest filled and the lowest empty state are means over any states that are degenerate with them. Those within 0.3 eV can differ, since a flatter band nearby can outweigh that state.", "The rest of the states lies in shells that aren't named, such as most elements' outer s, or in no orbital, as between the atoms. Most metals' empty p shells aren't projected on, so their neighbours' counts and shares take in part of that weight.", "The empty d shell of Ca is projected on for the shares, and not for the counts.", "The d shell of Ca is wide enough to take in part of the neighbours' states, so its weight in the filled states can be too high.", "These states are calculated without spin–orbit coupling, which would split Bi 6p.", "The remaining notes are on the crystal's structure and ground state.", "Without spin–orbit coupling, the gap in r²SCAN of a compound of Pb, Bi or Po can be far wider than the real one, as it is in PbTe and Bi₂Te₃.", "With spin–orbit coupling a gap in r²SCAN is usually too narrow, so it needn't be nearer the real one than the gap without."], "structure": {"cell": {"a": 3.906, "c": 19.394}, "sites": [["Ca", "2a", 0, 0, 0], ["Bi", "4e", 0, 0, 0.3451], ["S", "4e", 0, 0, 0.1995], ["F", "8g", 0, 0.5, 0.0689]], "relaxed_in": "r²SCAN", "starting_structure": "a calculated one, made by putting other elements into a structure from the Materials Project or the Crystallography Open Database and relaxing it with the learned potential PET-OMat"}, "values": {"filled_shells": {"Bi 6s": {"electrons_per_atom": 2.0, "centre_eV": -9.36, "lower_mark_eV": -12.4, "upper_mark_eV": -2.2}, "Bi 6p": {"electrons_per_atom": 1.5, "centre_eV": -3.66, "lower_mark_eV": -6.7, "upper_mark_eV": -1.0}, "S 3p": {"electrons_per_atom": 4.7, "centre_eV": -1.81, "lower_mark_eV": -5.0, "upper_mark_eV": -0.4}, "F 2p": {"electrons_per_atom": 5.7, "centre_eV": -4.04, "lower_mark_eV": -5.1, "upper_mark_eV": -2.8}}, "shares_within_0.3_eV_of_the_valence_band_top_percent": {"S 3p": 81, "Bi 6s": 8, "Bi 6p": 7, "F 2p": 2, "the rest": 2}, "shares_within_0.3_eV_of_the_conduction_band_bottom_percent": {"Bi 6p": 72, "S 3p": 7, "F 2p": 5, "Ca 3d": 1, "the rest": 15}, "shares_of_the_highest_filled_state_percent": {"S 3p": 88, "Bi 6s": 9, "F 2p": 2, "Bi 6p": 1, "the rest": 2}, "shares_of_the_lowest_empty_state_percent": {"Bi 6p": 57, "S 3p": 21, "Bi 6s": 2, "F 2p": 1, "the rest": 18}}, "ground_state": {"method": "r²SCAN", "program": "our DFT code", "energy_above_hull_meV_per_atom": 22, "magnetic_order": "none"}, "run_times": {"this_property": ["Our DFT code, r²SCAN single point with density of states, 2 runs (9 atoms, 7×7×7 k-mesh, 15×15×15 k-mesh for the density of states): 13 to 14 s each on 16 vCPUs (AMD EPYC).", "Of these, the runs added for the analysis of the shells (methods run: r²SCAN) used 3.7 vCPU-minutes.", "Of these, the runs added for the analysis of the band edges (methods run: r²SCAN) used 3.5 vCPU-minutes.", "A calculation may also rest on runs that weren't added for it."]}}